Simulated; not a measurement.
{"formula": "Nb2PdAu", "space_group": "P4/mmm", "property": "Bader charges", "method": {"name": "r²SCAN, with Bader's analysis of the density", "program": "our DFT code", "known_error": "In our tests on over 100 crystals, our DFT code's and VASP's mean charges of an element differed by 0.01 e in the median, and by about 0.3 e at most, in perchlorates, where our DFT code's match a calculation with all the electrons."}, "notes": ["A Bader charge is not an oxidation state: in a salt it's usually smaller, and in an alloy it also counts how the atoms share the space.", "Our own script averages the atoms' charges, and gives any maximum of the density on a bond between two like atoms of a non-metal or metalloid to those atoms.", "Electrons between the atoms, as in an electride, count as an atom's unless the density has a maximum there.", "The values leave out spin–orbit coupling."], "structure": {"cell": {"a": 3.981, "c": 4.205}, "sites": [["Nb", "2e", 0, 0.5, 0.5], ["Pd", "1a", 0, 0, 0], ["Au", "1c", 0.5, 0.5, 0]], "relaxed_in": "r²SCAN", "starting_structure": "a calculated one from the Alexandria database"}, "values": {"mean_charges_e": {"Nb": 0.93, "Pd": -0.74, "Au": -1.12}, "mean_basin_volumes_Å3": {"Nb": 14.5, "Pd": 17.4, "Au": 20.1}}, "ground_state": {"method": "r²SCAN", "program": "our DFT code", "energy_above_hull_meV_per_atom": 41, "magnetic_order": "none"}, "run_times": {"this_property": ["Our DFT code, r²SCAN single point with Bader charges (4 atoms, 3,136 k-points): 19 s on 4 vCPUs (AMD EPYC)."]}}